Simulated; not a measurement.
{"series": "Ca on W's site in different crystals", "what_changes": "the host, in order of its band gap", "about": "These values are gathered from the members' own records, and the series may have further members that aren't given here. A pair of members is compared in the methods that have both. The methods disagree on it if two put it in opposite orders, each by more than any stated margin, and it's otherwise too close to tell if one is within that margin. Signs are counted likewise. A percentage is null where the mean size is within the margin. Agreement between methods doesn't show that they're right.", "quantities": [{"quantity": "the acceptor level, at which it turns negative, in eV above the valence-band top", "methods_and_checks": ["Each member is one guest atom in a supercell at one k-point, corrected for the cell's size, and usually by a larger cell in r²SCAN, which in narrow gaps has four. With VASP its structures were searched for in PBEsol and relaxed in r²SCAN, with rVV10 where that is named. The hybrids HSE06 and DD-RSH-CAM, in our DFT code, start mainly from those and from each other's, and r²SCAN's levels are set against HSE06's band edges, so the three aren't independent. Spin–orbit coupling is left out. Where an element has several sites, members may be on different ones. A value that isn't settled is left out, and the members' own records have further doubts. On 104 measured levels r²SCAN was 14% of the gap off on average, which passed our mark. It missed on 3d metals on a site and in Ge. On 105 measured levels HSE06 was 13% of the gap off on average, which passed our mark. It missed on 3d metals on a site, on interstitials and in Ge. On 98 measured levels DD-RSH-CAM was 16% of the gap off on average, which passed our mark. It missed on 3d metals on a site, on interstitials, in Ge, on single acceptors, on interstitial hydrogen and on 3d metals. The tests of the method as it's run here weren't blind: the calculation, and our rules for which values count, were refined after results on those cases had been seen, though nothing was fitted to them. In earlier blind tests against measurement, all three passed our mark on hydrogen and missed it on single donors, and r²SCAN passed it on 3d metals and missed it on single acceptors. A level in the gap is never negative, so the tally of signs says nothing here."], "members": [{"member": "WSe2 (P6_3/mmc)", "r²SCAN+rVV10": 0.3, "HSE06": 0.21, "DD-RSH-CAM": 0.24}, {"member": "WS2 (P6_3/mmc)", "r²SCAN+rVV10": 0.24, "HSE06": 0.09, "DD-RSH-CAM": 0.15}, {"member": "WO3 (P2_1/c)", "note": "None is counted, though there may be one, in r²SCAN. It isn't settled in HSE06 and DD-RSH-CAM."}], "agreement": {"margin": 0.05, "all methods": {"on_each_member's_sign": {"agree": 2, "disagree": 0}, "on_each_pair's_order": {"agree": 1, "disagree": 0}}, "HSE06 against r²SCAN+rVV10": {"on_each_member's_sign": {"agree": 2, "disagree": 0}, "on_each_pair's_order": {"agree": 1, "disagree": 0}, "mean_difference": -0.12, "mean_absolute_difference_as_percent_of_the_mean_size": 44.4, "mean_absolute_difference_in_changes_between_members_as_percent_of_their_mean_size": 100.0}, "DD-RSH-CAM against r²SCAN+rVV10": {"on_each_member's_sign": {"agree": 2, "disagree": 0}, "on_each_pair's_order": {"agree": 1, "disagree": 0}, "mean_difference": -0.075, "mean_absolute_difference_as_percent_of_the_mean_size": 27.8, "mean_absolute_difference_in_changes_between_members_as_percent_of_their_mean_size": 50.0}}}, {"quantity": "formation energy from the elements at 0 K, with the Fermi level in mid-gap, in eV", "methods_and_checks": ["The guest comes from its element at 0 K, and any atom that it replaces returns to its own, so no compound limits their chemical potentials. The Fermi level is in the middle of HSE06's gap, and each method has its own lowest charge there. The elements have r²SCAN's structures and magnetic orders in each method, but for weak moments and moves worth under 0.05 eV, and any change that r²SCAN found in a larger supercell is added in each. Unless it's noted otherwise, the r²SCAN and rev-vdW-DF2 values are VASP's, shifted by our DFT code's difference from it on single points in r²SCAN. The HSE06 value comes from the same code and supercells as its levels, with no dispersion forces. The rev-vdW-DF2 value comes from single points in VASP on r²SCAN's structures and spins, at each charge within 0.5 eV of the lowest in r²SCAN. HSE06's and rev-vdW-DF2's formation energies haven't been checked against measurements."], "members": [{"member": "WSe2 (P6_3/mmc)", "note": "HSE06's value rests on elemental W, and a hybrid is poorly suited to a metal with partly filled d bands.", "r²SCAN+rVV10": 1.11, "HSE06": 1.61, "rev-vdW-DF2": 1.14}, {"member": "WS2 (P6_3/mmc)", "note": "HSE06's value rests on elemental W, and a hybrid is poorly suited to a metal with partly filled d bands.", "r²SCAN+rVV10": 1.91, "HSE06": 2.3, "rev-vdW-DF2": 1.81}, {"member": "WO3 (P2_1/c)", "note": "The shift of VASP's values is 0.40 eV upwards.", "r²SCAN": 5.87, "rev-vdW-DF2": 5.55}], "agreement": {"margin": 0.1, "all methods": {"on_each_member's_sign": {"agree": 3, "disagree": 0}, "on_each_pair's_order": {"agree": 1, "disagree": 0}}, "r²SCAN+rVV10 against rev-vdW-DF2": {"on_each_member's_sign": {"agree": 2, "disagree": 0}, "on_each_pair's_order": {"agree": 1, "disagree": 0}, "mean_difference": 0.035, "mean_absolute_difference_as_percent_of_the_mean_size": 4.4, "mean_absolute_difference_in_changes_between_members_as_percent_of_their_mean_size": 19.4}, "HSE06 against rev-vdW-DF2": {"on_each_member's_sign": {"agree": 2, "disagree": 0}, "on_each_pair's_order": {"agree": 1, "disagree": 0}, "mean_difference": 0.48, "mean_absolute_difference_as_percent_of_the_mean_size": 32.5, "mean_absolute_difference_in_changes_between_members_as_percent_of_their_mean_size": 3.0}}}]}